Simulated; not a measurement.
{"formula": "Mn2FeCr3O8", "space_group": "R-3m", "property": "band gap and magnetic moments under pressure", "method": {"name": "r²SCAN+U (U = 1.7 eV on Mn, 2.5 eV on Fe and 1 eV on Cr), from cells of slightly less and more volume with the shape and atoms relaxed, at 0 K", "program": "dft", "known_error": "In our tests of r²SCAN on nine mostly stiff crystals without moments, the gap's dE/d ln V was on average 1.0 eV from the measured one and its dE/dP 7 meV per GPa, though a soft crystal's error per GPa can be many times that, and those tests say nothing of a magnet's slopes."}, "notes": ["The remaining notes are on the crystal's structure and ground state.", "In our tests on oxides, the gap in r²SCAN with a U missed measured ones by 0.5 eV on average, and was about as often too wide as too narrow.", "r²SCAN+U can choose the wrong magnetic order, or give one to a crystal that really has none."], "caution": "The crystal's structure or ground state is in some doubt; see the notes after the results.", "structure": {"cell": {"a": 5.985, "c": 14.698}, "sites": [["Mn", "6c", 0, 0, 0.376], ["Fe", "3a", 0, 0, 0], ["Cr", "9d", 0.5, 0, 0.5], ["O", "6c", 0, 0, 0.2364], ["O", "18h", 0.1497, 0.8503, 0.0891]], "relaxed_in": "r²SCAN+U (U = 1.7 eV on Mn, 2.5 eV on Fe and 1 eV on Cr)", "starting_structure": "a calculated one from the Materials Project"}, "values": {"gap_slope_with_pressure_meV_per_GPa": -12.9, "gap_slope_with_log_volume_eV": 2.37, "least_direct_gap_slope_with_log_volume_eV": 2.37, "log_moment_slope_with_log_volume": 0.19, "hydrostatic_bulk_modulus_GPa": 183}, "ground_state": {"method": "r²SCAN+U", "program": "dft", "energy_above_hull_meV_per_atom": 3, "band_gap_eV": 2.14, "magnetic_order": "antiferromagnetic"}, "notes_on_the_results": {"notes": ["With 2% less and more volume (steps of 0.02 in ln V), and the shape and atoms relaxed, in the same magnetic order, the pressure changes by +3.82 and −3.52 GPa, which is a bulk modulus of 183 GPa. Each 1% of volume changes a by 0.33% and c by 0.33%.", "The r²SCAN+U gap changes by −49 meV when squeezed and by +46 meV when stretched, so dE/d ln V is 2.37 eV and dE/dP is −12.9 meV per GPa.", "The gap stays direct, so the least direct gap has nearly the same slope.", "The integral of the spin density's size, which is 1.65 μB per atom, changes by −0.39% when squeezed and by +0.38% when stretched, so d ln m/d ln V is 0.19.", "The remaining notes are on the crystal's structure and ground state.", "In rougher runs, whose k-points may differ, another magnetic order has nearly the lowest one's energy, and a gap in r²SCAN+U that is about 0.3 eV narrower.", "In its magnetic order, a distortion strains the crystal by up to 0.4% and shifts atoms by up to 0.02 Å, which is averaged out in the structure that is given."]}, "run_times": {"this_property": ["r²SCAN+U relaxation in a fixed cell, 7 runs (28 atoms, 147 k-points, spin-polarised): from 68 s (2 steps) to 2.0 min (4 steps) on 16 vCPUs (AMD EPYC), summing to 10 min.", "r²SCAN+U single point with band energies, 3 runs (28 atoms, 147 k-points, bands at 42 k-points, spin-polarised): 51 to 80 s each on 16 vCPUs (AMD EPYC), summing to 3.0 min.", "Together these used 3.5 vCPU-hours."]}}